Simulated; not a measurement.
{"material": "amorphous Ta₅₁Te₄₉ oxide", "nominal_atomic_percent": {"O": 69.28, "Ta": 15.67, "Te": 15.05}, "how_its_cells_were_made": "The learned potential PET-MAD-S 1.6 cooled 6 melts of about 102 atoms (starting temperature 3800 to 4400 K) at 84 to 96 K/ps, with its pressure corrected to DFT's, to 45% of their starting temperature, and then to 300 K in a few ps. VASP, in r²SCAN+rVV10 without spin, then relaxed each glass's atoms and volume at 0 K. Springs kept the hot anions from pairing. So fast a quench leaves more disorder than a real glass has, and the composition may really crystallise or unmix.", "cell": "Number 1 of 6. One cell's values scatter about the glass's.", "atoms_in_the_cell": {"O": 70, "Ta": 16, "Te": 15}, "structure": {"method": "A learned potential's quench, last relaxed in r²SCAN+rVV10 by our DFT code.", "cubic_cell_side_angstrom": 11.485, "positions_angstrom": {"O": [[10.82, 6.9, 7.47], [10.13, 11.04, 7.54], [8.92, 1.87, 8.14], [8.24, 1.2, 3.15], [3.12, 3.48, 9.41], [2.55, 11.04, 7.61], [5.97, 8.01, 3.2], [7.13, 11.03, 8.39], [5.96, 8.3, 0.37], [9.2, 9.78, 9.67], [8.2, 6.9, 1.18], [0.49, 4.31, 2.08], [3.86, 4.13, 0.55], [0.59, 10.86, 6.18], [5.32, 4.07, 6.76], [3.8, 0.48, 3.24], [1.55, 8.43, 6.33], [10.6, 11.11, 3.75], [4.15, 8.99, 6.76], [1.15, 0.43, 0.46], [7.98, 3.41, 6.22], [8.78, 8.4, 3.2], [4.72, 5.45, 4.25], [10.76, 3.66, 4.66], [9.3, 4.88, 8.31], [11.32, 3.42, 9.43], [4.31, 2.75, 4.47], [3.76, 8.02, 4.39], [2.56, 5.76, 2.54], [1.65, 10.68, 2.59], [1.49, 6.0, 11.29], [8.01, 9.84, 0.73], [9.71, 1.33, 5.49], [1.78, 7.03, 8.62], [9.04, 6.56, 5.45], [10.29, 8.89, 5.47], [5.05, 10.14, 9.94], [7.13, 5.85, 7.39], [2.88, 2.96, 6.77], [8.16, 10.62, 5.29], [7.2, 4.28, 0.69], [8.04, 8.4, 7.54], [10.13, 5.9, 2.92], [2.21, 2.19, 2.43], [0.86, 9.76, 9.13], [2.91, 5.85, 6.29], [8.23, 0.71, 10.76], [5.49, 10.25, 5.0], [9.83, 0.75, 1.33], [5.35, 5.93, 1.73], [9.46, 3.29, 2.06], [3.59, 8.02, 1.47], [1.45, 1.36, 9.44], [0.91, 4.68, 7.51], [6.42, 1.33, 1.12], [3.62, 1.48, 0.05], [4.04, 10.59, 0.99], [9.75, 4.83, 11.31], [0.4, 1.79, 7.27], [10.76, 0.39, 9.69], [2.98, 8.38, 10.3], [2.07, 3.97, 4.52], [0.33, 6.4, 4.94], [0.1, 8.4, 3.04], [1.48, 3.14, 11.45], [1.19, 9.04, 0.52], [6.97, 10.58, 2.73], [5.1, 1.42, 9.12], [7.55, 4.94, 3.11], [8.92, 7.05, 9.52]], "Ta": [[8.94, 6.7, 7.3], [8.86, 0.21, 9.11], [7.85, 0.29, 1.2], [7.34, 8.41, 1.85], [1.22, 6.62, 6.94], [4.08, 6.85, 2.83], [2.81, 0.47, 1.5], [2.0, 4.68, 0.92], [3.86, 4.4, 5.57], [10.15, 7.52, 4.09], [4.3, 9.06, 0.01], [0.45, 4.78, 3.89], [10.15, 10.74, 5.54], [0.56, 11.37, 8.18], [1.66, 3.07, 8.13], [8.88, 5.03, 1.59]], "Te": [[2.74, 1.78, 4.21], [2.53, 9.97, 6.0], [5.2, 11.2, 8.41], [6.96, 4.02, 7.69], [0.1, 9.88, 1.85], [4.46, 2.88, 10.62], [6.83, 0.05, 4.35], [0.19, 1.8, 10.96], [1.1, 8.12, 10.21], [5.37, 8.38, 5.33], [10.64, 5.19, 9.68], [6.05, 4.23, 2.2], [7.83, 8.56, 9.48], [9.9, 2.76, 6.68], [10.1, 1.69, 2.98]]}}, "density": {"method": "The volume that VASP's r²SCAN+rVV10 gave after the learned potential's quench.", "known_error": "It was 4% from the measured density (root mean square) in 45 oxide glasses and dense films.", "g_per_cm3": 6.5}, "thermal_conductivity": {"method": "Calculated by the harmonic theory of Allen and Feldman, in r²SCAN+rVV10 without spin, by our plane-wave PAW DFT code. That relaxed the cell's atoms again at its volume, to 0.003 eV/Å, and found its force constants by perturbation theory, at 500 eV and Γ. They were interpolated to 4×4×4 wavevectors, with the long-ranged forces of the Born charges. A mode's diffusivity sums its couplings to the others by the heat flux, and we gave that sum's delta function a Gaussian's standard deviation of 1 meV, which is four spacings of the lower half of the modes. The modes have Bose–Einstein statistics, and the structure is frozen at every temperature. Anharmonicity, the long free paths of sound waves, any electrons' heat and a film's interfaces are left out.", "known_error": "It usually reads low, and it failed its check on films. For about 55 bulk oxide glasses at room temperature, it gave a median 0.8 of the measured value, and 0.65 to 1.1 for eight in ten. About a quarter of those were measured as diffusivities, which we multiplied by our own heat capacities. For 19 oxide and nitride films the median was 0.8 too, but that range was 0.5 to 1.6, and it predicted the changes between one laboratory's films no better than assuming none. In–Zn and In–Ga–Zn oxides read 0.45 to 0.75, and no oxide of Hf or Zr could be checked. Other temperatures are nearly unchecked, and the cold values can be much lower still, as Si₃N₄'s was at 100 K.", "at_300_k_w_per_m_k": 0.586, "along_x_y_and_z_at_300_k_w_per_m_k": [0.524, 0.648, 0.586], "by_temperature_w_per_m_k": {"100 K": 0.311, "150 K": 0.416, "200 K": 0.491, "250 K": 0.546, "300 K": 0.586, "400 K": 0.639, "500 K": 0.669, "600 K": 0.688}}, "dielectric_response": {"method": "Perturbation theory in r²SCAN+rVV10 by our DFT code, on a shifted 2×2×2 mesh, with the ions' part from the harmonic modes at Γ. One soft mode can dominate that part in a cell.", "known_error": "These weren't themselves checked against measurements. In 356 oxide cells both constants were a median 2% above those of a method in VASP, whose static constant erred by about 25% against measured oxides. That one was 1.6 to 1.8 times too high for five of nine films with much La or Zr, and only 0.4 to 0.6 of the four highest measured constants, those of Nb₂O₅, SrTa₂O₆, LaLuO₃ and a bismuth borate.", "electronic_dielectric_constant": 4.38, "static_dielectric_constant": 21.4, "mean_born_charges_e": {"O": -2.43, "Ta": 6.42, "Te": 4.5}}, "run_times": ["r²SCAN+rVV10 relaxation, perturbation theory with a field and Allen–Feldman sums in our DFT code (101 atoms): 810 s on 16 vCPUs (AMD EPYC)."]}